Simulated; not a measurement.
{"formula": "Pd2GeSb", "space_group": "Pmc2_1", "property": "Bader charges", "method": {"name": "r²SCAN, with Bader's analysis of the density", "program": "our DFT code", "known_error": "In our tests on over 100 crystals, our DFT code's and VASP's mean charges of an element differed by 0.01 e in the median, and by about 0.3 e at most, in perchlorates, where our DFT code's match a calculation with all the electrons."}, "notes": ["A Bader charge is not an oxidation state: in a salt it's usually smaller, and in an alloy it also counts how the atoms share the space.", "Our own script averages the atoms' charges, and gives any maximum of the density on a bond between two like atoms of a non-metal or metalloid to those atoms.", "Electrons between the atoms, as in an electride, count as an atom's unless the density has a maximum there.", "The values leave out spin–orbit coupling."], "structure": {"cell": {"a": 3.896, "b": 6.629, "c": 5.739}, "sites": [["Pd", "2a", 0, 0.0607, 0], ["Pd", "2b", 0.5, 0.4609, 0.0037], ["Ge", "2a", 0, 0.3459, 0.2872], ["Sb", "2b", 0.5, 0.1665, 0.69]], "relaxed_in": "r²SCAN", "starting_structure": "a calculated one from the Open Quantum Materials Database"}, "values": {"mean_charges_e": {"Pd": -0.37, "Ge": 0.3, "Sb": 0.44}, "mean_basin_volumes_Å3": {"Pd": 18.0, "Ge": 17.2, "Sb": 20.9}}, "ground_state": {"method": "r²SCAN", "program": "our DFT code", "energy_above_hull_meV_per_atom": 73, "magnetic_order": "none"}, "run_times": {"this_property": ["Our DFT code, r²SCAN single point with Bader charges (8 atoms, 588 k-points): 91 s on 4 vCPUs (Intel Xeon)."]}}